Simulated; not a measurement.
{"formula": "SrSnO2", "space_group": "Pmmn", "property": "phonon spectrum", "method": {"name": "harmonic phonons by finite displacements in r²SCAN+rVV10", "program": "Our DFT code for the forces and phonopy 4.13 for the interpolation, with our own scripts for the force constants and sums", "known_error": "In our tests of r²SCAN, 11 of 136 crystals with a measured structure had an imaginary mode, and in 7 crystals whose lowest mode was at 20i to 73i cm⁻¹, VASP's lay within 9 cm⁻¹ of it."}, "notes": ["The LO–TO splitting is from Born charges and ε∞ found by perturbation theory in our DFT code with r²SCAN.", "The optical frequencies at Γ are without the shift of the longitudinal modes.", "The zone's boundary is listed only where a wave doubles the cell.", "The dispersion's lines are in the reciprocal axes of the conventional cell, and run from Γ up to the wave that doubles the primitive cell. A point with * is interpolated, which is least sure for the lowest branches, and can make a real mode imaginary. At ζ = 0 the longitudinal modes have their shift for that direction. On a superlattice under 10 Å across, a low mode with * can be off by half or more, as one was in our test of HfVGe. Here the interpolation may well make the lowest modes too soft.", "A negative frequency is an imaginary one.", "Wavevectors q are in the reciprocal axes of the conventional cell.", "The values leave out spin–orbit coupling.", "The remaining notes are on the crystal's structure and ground state.", "The gap in r²SCAN+rVV10 is typically 20 to 30% too narrow, by our tests."], "caution": "Some of these results are doubtful; see the notes after them.", "values": {"has_imaginary_modes": null, "highest_frequency_cm-1": 700, "optical_frequencies_at_gamma_cm-1": [46, 50, 69, 101, 115, 136, 146, 182, 183, 212, 212, 225, 243, 250, 252, 348, 361, 562, 592, 659, 691], "highest_longitudinal_frequency_at_gamma_cm-1": 700, "frequencies_at_zone_boundary_cm-1": {"q = (0, 0, 1/2)": [-9, 27, 30, 49, 49, 67, 106, 114, 121, 144, 193, 194, 208, 212, 229, 244, 248, 254, 363, 408, 567, 587, 692, 699], "q = (0, 1/2, 1/2)": [36, 36, 55, 55, 58, 58, 110, 110, 134, 134, 193, 193, 234, 234, 250, 250, 251, 251, 346, 346, 631, 631, 666, 666], "q = (1/2, 1/2, 0)": [41, 41, 66, 66, 74, 74, 133, 133, 150, 150, 196, 196, 231, 231, 290, 290, 292, 292, 355, 355, 594, 594, 640, 640], "q = (1/2, 0, 1/2)": [41, 41, 80, 80, 86, 86, 132, 132, 138, 138, 195, 195, 203, 203, 264, 264, 306, 306, 371, 371, 586, 586, 643, 643], "q = (0, 1/2, 0)": [42, 42, 55, 55, 57, 57, 104, 104, 136, 136, 187, 187, 237, 237, 247, 247, 248, 248, 348, 348, 647, 647, 659, 659], "q = (1/2, 1/2, 1/2)": [43, 43, 75, 75, 76, 76, 130, 130, 148, 148, 195, 195, 236, 236, 287, 287, 289, 289, 356, 356, 594, 594, 640, 640], "q = (1/2, 0, 0)": [47, 47, 66, 66, 84, 84, 132, 132, 143, 143, 195, 195, 201, 201, 265, 265, 304, 304, 372, 372, 586, 586, 643, 643]}, "dispersion_cm-1": {"(ζ, 0, 0)": {"ζ = 0": [0, 0, 0, 46, 50, 69, 101, 115, 136, 146, 182, 183, 212, 212, 225, 243, 252, 291, 349, 361, 562, 592, 659, 691], "ζ = 1/24*": [-2, 8, 15, 46, 53, 69, 104, 115, 136, 146, 181, 183, 211, 213, 225, 244, 253, 292, 349, 361, 562, 592, 659, 690], "ζ = 1/8*": [10, 25, 32, 47, 70, 77, 112, 123, 134, 146, 177, 178, 209, 220, 222, 249, 262, 294, 350, 362, 565, 592, 655, 683], "ζ = 1/4*": [32, 39, 48, 51, 74, 93, 128, 130, 150, 152, 166, 176, 204, 213, 238, 259, 282, 299, 355, 366, 571, 591, 646, 667], "ζ = 3/8*": [44, 48, 51, 73, 80, 81, 127, 139, 148, 149, 178, 193, 201, 205, 255, 266, 298, 304, 364, 372, 579, 590, 641, 652], "ζ = 1/2": [47, 47, 66, 66, 84, 84, 132, 132, 143, 143, 195, 195, 201, 201, 265, 265, 304, 304, 372, 372, 586, 586, 643, 643]}, "(0, ζ, 0)": {"ζ = 0": [0, 0, 0, 46, 50, 69, 101, 115, 136, 146, 182, 183, 212, 225, 243, 244, 250, 252, 349, 361, 592, 655, 659, 691], "ζ = 1/8*": [10, 10, 36, 46, 50, 74, 97, 111, 129, 155, 176, 187, 215, 229, 243, 245, 250, 251, 348, 360, 597, 655, 659, 688], "ζ = 1/4*": [21, 24, 46, 51, 63, 85, 85, 105, 121, 165, 168, 189, 222, 237, 244, 247, 247, 250, 346, 357, 611, 654, 659, 681], "ζ = 3/8*": [32, 40, 45, 52, 67, 70, 95, 111, 118, 152, 179, 190, 230, 242, 244, 246, 248, 249, 345, 352, 629, 653, 658, 669], "ζ = 1/2": [42, 42, 55, 55, 57, 57, 104, 104, 136, 136, 187, 187, 237, 237, 247, 247, 248, 248, 348, 348, 647, 647, 659, 659]}, "(0, 0, ζ)": {"ζ = 0": [0, 0, 0, 46, 50, 69, 101, 115, 136, 146, 183, 201, 212, 212, 225, 243, 250, 252, 361, 412, 562, 592, 691, 700], "ζ = 1/8*": [-3, 10, 18, 44, 50, 68, 102, 116, 132, 145, 185, 200, 211, 212, 226, 243, 250, 252, 361, 411, 563, 591, 691, 700], "ζ = 1/4*": [-6, 19, 33, 39, 49, 68, 104, 119, 125, 144, 189, 197, 210, 212, 227, 243, 249, 253, 362, 410, 564, 589, 691, 699], "ζ = 3/8*": [-8, 25, 33, 45, 49, 67, 105, 117, 121, 144, 192, 195, 209, 212, 228, 244, 248, 254, 363, 408, 566, 588, 691, 699], "ζ = 1/2": [-9, 27, 30, 49, 49, 67, 106, 114, 121, 144, 193, 194, 208, 212, 229, 244, 248, 254, 363, 408, 567, 587, 692, 699]}}, "density_of_states": {"bin_width_cm-1": 40, "percent_of_modes": [4, 16, 9, 12, 9, 9, 11, 5, 5, 4, 0, 0, 0, 0, 5, 4, 7, 1], "percent_imaginary": "<0.1"}, "mean_frequency_cm-1": null, "zero_point_energy_meV_per_atom": null, "vibrational_entropy_J_per_K_mol_atoms": null, "isochoric_heat_capacity_J_per_K_mol_atoms": null}, "structure": {"origin_choice": 2, "cell": {"a": 3.695, "b": 6.104, "c": 7.275}, "sites": [["Sr", "2a", 0.25, 0.25, 0.1135], ["Sn", "2a", 0.25, 0.25, 0.6348], ["O", "4e", 0.25, 0.0142, 0.8195]], "relaxed_in": "r²SCAN+rVV10", "starting_structure": "a calculated one from the Alexandria database"}, "ground_state": {"method": "r²SCAN+rVV10", "program": "our DFT code", "energy_above_hull_meV_per_atom": 187, "magnetic_order": "none"}, "notes_on_the_results": {"notes": ["The force constants are from frozen waves at 8 distinct wavevectors, on a superlattice that is at least 7 Å across. One more wave was calculated, where the interpolation was imaginary.", "It isn't settled whether any mode is imaginary. The lowest calculated mode is 9i cm⁻¹ at q = (0, 0, 1/2). That mode's stiffness is within the calculation's noise of zero. It has 69% of its kinetic energy on Sr and 26% on O, and moves the atoms mostly along a.", "The sums over the modes don't count as values, since they need every mode to be real, which is in doubt. With every imaginary mode taken as a real one of the same size, the sums over the zone give a mean frequency of 250 cm⁻¹, a zero-point energy of 46.4 meV per atom, and at 298 K an entropy of 30.5 and a heat capacity of 21.3 J/(K·mol of atoms). The lowest gap in the spectrum runs from 306 to 345 cm⁻¹."]}, "run_times": {"this_property": ["Our DFT code, r²SCAN+rVV10 single point, 2 runs (8 atoms): 11 s (144 k-points) and 14 s (192 k-points) on 4 vCPUs (AMD EPYC).", "Our DFT code, r²SCAN+rVV10 single point, 44 runs: from 7 s (8 atoms, 192 k-points) to 29 s (24 atoms, 48 k-points) on 16 vCPUs (AMD EPYC), summing to 12 min.", "Our DFT code, r²SCAN DFPT permittivity and Born charges with their ground state (8 atoms, 144 k-points, further k-points of its own for the field's response): 2.4 min on 4 vCPUs (Intel Xeon Platinum 8488C).", "phonopy, phonon spectrum and thermal properties from given force constants (8 atoms): 2 s on 4 vCPUs (Intel Xeon).", "phonopy, phonon density of states from given force constants (8 atoms): 1 s on 4 vCPUs (Intel Xeon).", "phonopy, phonon dispersion from given force constants (8 atoms): 1 s on 4 vCPUs (Intel Xeon).", "Together these used 3.4 vCPU-hours."]}}